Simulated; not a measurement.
{"formula": "CaMg30ZnO32", "space_group": "P4/mmm", "property": "spin–orbit splittings at the band edges", "method": {"name": "r²SCAN with spin–orbit coupling", "program": "dft", "known_error": "In our tests on 11 semiconductors with no atom heavier than tellurium, r²SCAN's split-off energies were typically 5% under the measured ones (in Carrier and Wei, arXiv:cond-mat/0403409), while its gaps are usually too narrow, and its spin splittings have had only one test against measurement (Sakano et al., arXiv:1205.3005)."}, "notes": ["The bands, and so the gap, were made self-consistent with spin–orbit coupling, with no atom moved.", "The crystal has an inversion, which with time reversal keeps every level twofold, so no band's spins are split.", "But for a few atoms, the crystal's cell is nearly 32 copies of a smaller one. The smaller cell's bands and phonon branches are folded into this one's zone, so a gap may be direct, or a state or mode lie at Γ, only by that folding.", "The remaining notes are on the crystal's structure and ground state.", "The gap in r²SCAN is typically 20 to 30% too narrow, by our tests."], "structure": {"cell": {"a": 8.459, "c": 8.461}, "sites": [["Ca", "1a", 0, 0, 0], ["Mg", "1b", 0, 0, 0.5], ["Mg", "1d", 0.5, 0.5, 0.5], ["Mg", "2e", 0, 0.5, 0.5], ["Mg", "2f", 0, 0.5, 0], ["Mg", "4j", 0.2531, 0.2531, 0], ["Mg", "4k", 0.2504, 0.2504, 0.5], ["Mg", "8s", 0.2531, 0, 0.253], ["Mg", "8t", 0.2504, 0.5, 0.2503], ["Zn", "1c", 0.5, 0.5, 0], ["O", "2g", 0, 0, 0.2626], ["O", "2h", 0.5, 0.5, 0.2537], ["O", "4i", 0, 0.5, 0.2523], ["O", "4l", 0.2625, 0, 0], ["O", "4m", 0.2521, 0, 0.5], ["O", "4n", 0.2494, 0.5, 0], ["O", "4o", 0.2504, 0.5, 0.5], ["O", "8r", 0.2502, 0.2502, 0.2497]], "relaxed_in": "r²SCAN", "starting_structure": "a calculated one from the Materials Project"}, "values": {"r²SCAN_gap_without_the_coupling_eV": 5.22, "r²SCAN_gap_with_the_coupling_eV": 5.22, "valence_top_at": "M", "conduction_bottom_at": "Γ", "valence_spin_splitting_meV": 0, "valence_spin_splitting_coefficient_α_eV_Å": 0, "conduction_spin_splitting_meV": 0, "conduction_spin_splitting_coefficient_α_eV_Å": 0}, "ground_state": {"method": "r²SCAN", "program": "dft", "energy_above_hull_meV_per_atom": 19, "magnetic_order": "none"}, "notes_on_the_results": {"notes": ["Without the coupling, neither edge is a threefold level that lies clear of the other bands, so no split-off energy is given."]}, "run_times": {"this_property": ["r²SCAN+SOC single point with band energies (64 atoms, 3×3×3 k-mesh, with a search for the band edges over many further k-points): 44 s on 16 vCPUs (AMD EPYC)."]}}